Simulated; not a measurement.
{"formula": "BaLaSi2", "space_group": "Cmcm", "property": "surface energy and work function", "of": {"face": "(0 2 1)", "termination": "La, with Si at 0.32 Å beneath it as cut"}, "method": {"name": "r²SCAN on a slab", "program": "dft", "known_error": "In our r²SCAN tests on four faces of Fe and Ni, work functions were 0.25 to 1.0 eV too low, and Fe's mean surface energy matched measurement; other magnets' are untested."}, "notes": ["Those differ slightly, which adds to the error of any difference between the runs, and can by itself fail a check.", "The slab was started in the crystal's magnetic order, and no other was tried at the face.", "The surface stress is rough: in our test on one face of a metal, it went from 0.8 to 1.9 N/m with the mesh and the thickness.", "The cut breaks 10.6 Ba–La (4.18 to 4.27 Å), 8.5 La–Si (3.20 Å), 4.2 Ba–Ba (4.19 Å), 4.2 Ba–Si (3.76 Å), 2.1 La–La (3.68 Å) and 2.1 Si–Si (2.43 Å) bonds per nm², for the two new faces together.", "The slab is bare and stoichiometric. A learned potential (PET-OMat) chose its cut and starting positions, from which r²SCAN relaxed it. A reconstruction may have been missed, and no other thickness was tried."], "caution": "The crystal's structure or ground state is in some doubt; see the notes after the results.", "structure": {"cell": {"a": 4.662, "b": 15.072, "c": 6.759}, "sites": [["Ba", "4c", 0, 0.2216, 0.25], ["La", "4c", 0, 0.9518, 0.25], ["Si", "8f", 0, 0.4258, 0.5692]], "relaxed_in": "r²SCAN", "starting_structure": "a calculated one from the Materials Project", "slab": {"atoms": 48, "thickness_A": 15.1, "surface_cell": {"a": 9.32, "b": 10.38, "gamma": 102.9}}}, "values": {"surface_energy_J_per_m2": 0.64, "work_function_eV": 2.09, "tensile_surface_stress_averaged_over_directions_N_per_m": 1.2, "outer_atoms_move_out_from_slab_middle_A": {"La": -0.07}}, "ground_state": {"method": "r²SCAN", "program": "dft", "energy_above_hull_meV_per_atom": 0, "magnetic_order": "antiferromagnetic"}, "notes_on_the_results": {"notes": ["The remaining notes are on the crystal's structure and ground state.", "Only some starts reach its moments, and DFT often gives such a metal moments that the real one lacks, so this one's may not be real."]}, "run_times": {"this_property": ["The learned potential PET-OMat, first guess at the structure, which DFT may not use (16 atoms): 11 s on 4 vCPUs (AMD EPYC).", "The learned potential PET-OMat, screening and relaxations of candidate slabs, 3 runs (at most 96 atoms): from 35 s (1 face) to 3.8 min (14 faces) on 16 vCPUs, summing to 5.1 min.", "r²SCAN relaxation in a fixed cell, 3 runs (spin-polarised, cell with vacuum): from 86 s (32 atoms, 25 k-points, 5 steps) to 3.6 min (80 atoms, 9 k-points, 5 steps) on 16 vCPUs (AMD EPYC), summing to 7.0 min.", "r²SCAN single point, with its SCF unconverged (32 atoms, 49 k-points, spin-polarised, cell with vacuum): 12 min on 16 vCPUs (AMD EPYC).", "r²SCAN single point (32 atoms, 49 k-points, spin-polarised, cell with vacuum): 23 min on 32 vCPUs (AMD EPYC).", "r²SCAN single point, 4 runs (spin-polarised): from 60 s (16 atoms, 441 k-points) to 3.4 min (48 atoms, 36 k-points, cell with vacuum) on 16 vCPUs (AMD EPYC), summing to 7.3 min.", "r²SCAN single point (80 atoms, 16 k-points, spin-polarised, cell with vacuum): 2.5 min on 32 vCPUs (AMD EPYC).", "Together these used 22 vCPU-hours.", "These runs were for 3 cuts of its faces together."]}}